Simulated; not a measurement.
{"formula": "Ba2YSb2", "space_group": "Ibam", "property": "orbital make-up of the electronic states", "method": {"name": "r²SCAN+rVV10, with Löwdin's projections of the states", "program": "our DFT code", "known_error": "In our tests on 61 crystals, our DFT code and VASP agreed within 0.05 eV on a centre and 1 point on a share nine times in ten, but another choice of orbitals often changes a share by 10 to 60% of itself, and typically moves a centre by 0.1 eV, or by 0.3 for an early metal's d and 0.7 for a metal's p."}, "notes": ["Our DFT code projects the states on free atoms' orbitals, made orthogonal by Löwdin's method, and our own script averages over energy, so counts and shares are approximate.", "A shell's centre is the mean energy of the middle 80% of its filled states, over all its element's atoms, and its marks are the means around their 10% and 90% points. Its count includes its share of the bonds, so a formally empty shell has one too.", "Energies are from the Fermi level, and states are counted down to −17 eV. A shell may have gaps between its marks, so its centre is a mean and needn't be a level. Weight in a distant band can pull a mark far out, and the centre too.", "Densities of states are of both spins, and are converged to about 5%, except beside narrow peaks and in dips. Those at the Fermi level are averaged over about 0.1 eV, so beside a steep edge they take in its tail.", "The rest of the states lies in shells that aren't named, such as most elements' outer s, or in no orbital, as between the atoms. Most metals' empty p shells aren't projected on, so their neighbours' counts and shares take in part of that weight.", "The empty d shell of Ba is projected on for the shares, and not for the counts.", "The d shells of Ba and Y are wide enough to take in part of the neighbours' states, so their weight in the filled states and at the Fermi level can be too high.", "These states are calculated without spin–orbit coupling, which would split Ba 5p and Sb 5p.", "The remaining notes are on the crystal's structure and ground state.", "r²SCAN+rVV10 can give a metal moments that are too large, or that the real one lacks, and can choose the wrong order."], "caution": "The crystal's structure or ground state is in some doubt; see the notes after the results.", "structure": {"cell": {"a": 8.214, "b": 14.021, "c": 7.085}, "sites": [["Ba", "8j", 0.1573, 0.354, 0], ["Y", "4a", 0, 0, 0.25], ["Sb", "8j", 0.2351, 0.1108, 0]], "relaxed_in": "r²SCAN+rVV10", "starting_structure": "a calculated one from the Alexandria database"}, "values": {"filled_shells": {"Ba 5p": {"electrons_per_atom": 6.0, "centre_eV": -14.74, "lower_mark_eV": -14.9, "upper_mark_eV": -14.6}, "Y 4d": {"electrons_per_atom": 2.2, "centre_eV": null, "lower_mark_eV": null, "upper_mark_eV": -0.3}, "Sb 5s": {"electrons_per_atom": 1.7, "centre_eV": -9.36, "lower_mark_eV": -9.6, "upper_mark_eV": -9.1}, "Sb 5p": {"electrons_per_atom": 4.5, "centre_eV": -2.53, "lower_mark_eV": -3.4, "upper_mark_eV": -2.0}}, "states_at_the_fermi_level_per_eV_per_atom": 0.4, "mean_states_per_eV_per_atom_in_ranges_from_the_fermi_level": {"−1.5 to 0 eV": 0.14, "−0.3 to 0 eV": 0.29, "0 to 0.3 eV": 1.03, "0 to 1.5 eV": 0.98}, "shares_at_the_fermi_level_percent": {"Ba 5d": 50, "Y 4d": 36, "Sb 5p": 5, "Sb 5s": 1, "the rest": 9}, "states_at_the_fermi_level_per_eV_per_atom_of_its_element": {"Ba 5d": 0.5, "Y 4d": 0.72, "Sb 5s": 0.006, "Sb 5p": 0.051}}, "ground_state": {"method": "r²SCAN+rVV10", "program": "our DFT code", "energy_above_hull_meV_per_atom": 113, "magnetic_order": "antiferromagnetic", "kind_of_order_is_decided_in_this_method": false}, "notes_on_the_results": {"notes": ["Part of Y 4d lies far down, among the s bands, which pull its lower mark down to −7.0 eV, and can pull its centre too, which comes out at −2.29 eV, so neither is given as a value.", "Within 1.5 eV of the Fermi level the density of states, per eV and atom and averaged over about 0.1 eV, is highest (1.23) at +0.75 eV. Unaveraged, it is under 0.002, as in a gap or a very light band, from about −1.24 to −0.59 eV.", "The remaining notes are on the crystal's structure and ground state.", "The magnetic order is undecided, since the lowest states are too close to rank with confidence."]}, "run_times": {"this_property": ["Our DFT code, r²SCAN+rVV10 single point with density of states, 2 runs (20 atoms, 75 k-points, 400-point k-mesh for the density of states, spin-polarised): 2.1 to 3.8 min each on 16 vCPUs.", "Of these, the runs added for the analysis of the shells (methods run: r²SCAN+rVV10) used 33 vCPU-minutes.", "Of these, the runs added for the analysis of the Fermi level (methods run: r²SCAN+rVV10) used 61 vCPU-minutes.", "A calculation may also rest on runs that weren't added for it."]}}